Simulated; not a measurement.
{"formula": "UTeO5", "space_group": "Pbcm", "property": "Bader charges", "method": {"name": "r²SCAN+rVV10, with Bader's analysis of the density", "program": "our DFT code", "known_error": "In our tests on over 100 crystals, our DFT code's and VASP's mean charges of an element differed by 0.01 e in the median, and by about 0.3 e at most, in perchlorates, where our DFT code's match a calculation with all the electrons."}, "notes": ["Sites are numbered by element in the order of the structure's list, and are given only where an element's atoms differ by 0.05 e or more.", "A Bader charge is not an oxidation state: in a salt it's usually smaller, and in an alloy it also counts how the atoms share the space.", "Our own script averages the atoms' charges, and gives any maximum of the density on a bond between two like atoms of a non-metal or metalloid to those atoms.", "The values leave out spin–orbit coupling.", "The remaining notes are on the crystal's structure and ground state.", "Where empty 5f levels set the gap, that in r²SCAN+rVV10 can be far narrower than a hybrid functional's, and we haven't tested it against measurement.", "With spin–orbit coupling a gap in r²SCAN+rVV10 is usually too narrow, so it needn't be nearer the real one than the gap without."], "structure": {"cell": {"a": 5.258, "b": 10.119, "c": 7.801}, "sites": [["U", "4d", 0.03, 0.0132, 0.25], ["Te", "4c", 0.3775, 0.25, 0], ["O", "4d", 0.2485, 0.6142, 0.25], ["O", "4d", 0.2663, 0.216, 0.25], ["O", "4d", 0.3136, 0.9124, 0.25], ["O", "8e", 0.1532, 0.1026, 0.5212]], "relaxed_in": "r²SCAN+rVV10", "starting_structure": "a measured one from the Crystallography Open Database"}, "values": {"mean_charges_e": {"U": 3.08, "Te": 2.5, "O": -1.12}, "charges_of_unlike_sites_e": {"O1": -0.93, "O2": -1.24, "O3": -0.97, "O4": -1.22}, "mean_basin_volumes_Å3": {"U": 14.4, "Te": 17.6, "O": 14.4}}, "ground_state": {"method": "r²SCAN+rVV10", "program": "our DFT code", "energy_above_hull_meV_per_atom": 0, "magnetic_order": "none"}, "run_times": {"this_property": ["Our DFT code, r²SCAN+rVV10 single point with Bader charges (28 atoms, 96 k-points): 32 s on 16 vCPUs (AMD EPYC)."]}}